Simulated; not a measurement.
{"formula": "Zr3IrCu2", "space_group": "Cmmm", "property": "relaxed structure and formation energy", "method": {"name": "r²SCAN", "program": "dft", "known_error": "On alloys and other crystals with few anions or none in our tests, it missed measured formation enthalpies by 0.05 eV per atom and volumes by 1.5% on average. Its competing phases and elements may have used any of our builds. Put on one zero, their energies agreed within 0.13 meV per atom in nine of ten, but about one magnetic run in fifty ended in another state."}, "notes": ["A learned potential took the relaxation's first steps, and DFT finished it. No distortion of lower symmetry was looked for, except any that an order of spins or orbitals brings, so the crystal may be unstable against one.", "The values with spin–orbit coupling rest on a further run, with no atom moved. All the others leave it out.", "The hull is built from a list of measured and predicted phases of these elements, in the same method. Most of those were relaxed by a learned potential and then loosely by DFT, which in a few left the potential's cell as it was.", "In our tests the cohesive energies of 22 transition metals missed by 0.4 eV per atom on average, and a compound carries its elements' errors in proportion.", "The states at the Fermi level are averaged over about 0.1 eV.", "A label such as Zr1 counts that element's sites, in the structure's order.", "The formation energy is relative to ω-Zr (lower in r²SCAN than its usual form), fcc Ir and fcc Cu.", "Our list of phases has no other structure of this formula, so none was compared."], "structure": {"cell": {"a": 4.583, "b": 13.818, "c": 3.317}, "sites": [["Zr", "2a", 0, 0, 0], ["Zr", "4i", 0, 0.3363, 0], ["Ir", "2c", 0.5, 0, 0.5], ["Cu", "4j", 0, 0.1765, 0.5]], "relaxed_in": "r²SCAN", "before_relaxation": {"source": "a calculated one from the Alexandria database", "space_group": "Cmmm", "cell": {"a": 4.617, "b": 13.87, "c": 3.344}, "sites": [["Zr", "2a", 0, 0, 0], ["Zr", "4i", 0, 0.3363, 0], ["Ir", "2c", 0.5, 0, 0.5], ["Cu", "4j", 0, 0.1745, 0.5]]}}, "values": {"formation_energy_eV_per_atom": -0.415, "energy_above_hull_meV_per_atom": 67, "cohesive_energy_eV_per_atom": 5.75, "band_gap_eV": 0.0, "states_at_fermi_level_per_eV_per_atom": 0.83, "unenhanced_sommerfeld_coefficient_mJ_per_K2_per_mol_of_atoms": 1.96, "density_g_per_cm3": 9.38, "volume_Å3_per_atom": 17.51, "magnetic_order": "none", "formation_energy_with_spin_orbit_eV_per_atom": -0.414, "band_gap_with_spin_orbit_eV": 0.0, "states_at_fermi_level_with_spin_orbit_per_eV_per_atom": 0.83, "dimensions_of_bonding": 3, "is_polar": false, "nearest_neighbours_Å": {"Zr–Cu": 2.76, "Zr–Ir": 2.8}, "neighbours": {"Zr1": "4 Ir at 2.83 Å, 4 Cu at 2.95 Å and 6 Zr (4 at 3.22 and 2 at 3.32 Å)", "Zr2": "6 Cu (2 at 2.76 and 4 at 2.83 Å), 2 Ir at 2.80 Å and 6 Zr (2 at 3.22, 2 at 3.31 and 2 at 3.32 Å)", "Ir": "8 Zr (4 at 2.80 and 4 at 2.83 Å), 2 Ir at 3.32 Å and 4 Cu at 3.35 Å", "Cu": "8 Zr (2 at 2.76, 4 at 2.83 and 2 at 2.95 Å), 4 Cu (2 at 3.06 and 2 at 3.32 Å) and 2 Ir at 3.35 Å"}, "lowest_mixture_of_other_formulas": [{"formula": "Zr7Cu10", "space_group": "Cmce", "share_of_atoms": 0.405, "formation_energy_eV_per_atom": -0.183, "structure_is_from": "the Materials Project"}, {"formula": "Zr2IrCu", "space_group": "P2_1/m", "share_of_atoms": 0.381, "formation_energy_eV_per_atom": -0.639, "structure_is_from": "Alexandria"}, {"formula": "Zr2Ir", "space_group": "Pnma", "share_of_atoms": 0.214, "formation_energy_eV_per_atom": -0.765, "structure_is_from": "Alexandria"}], "energy_above_that_mixture_meV_per_atom": 67}, "notes_on_the_results": {"notes": ["No lower state came from starting with parallel or opposed spins."]}, "run_times": {"relaxation_and_ground_state": ["The learned potential PET-MAD, first guess at the structure, which DFT may not use (6 atoms): 9 s on 4 vCPUs (Intel Xeon).", "r²SCAN single point, 18 runs: from 8 s (6 atoms, 320 k-points, light settings) to 31 s (12 atoms, 160 k-points, spin-polarised, light settings) on 4 vCPUs (AMD EPYC), summing to 5.3 min.", "r²SCAN relaxation (6 atoms, 336 k-points, 7 steps): 18 s on 4 vCPUs (AMD EPYC).", "r²SCAN single point with band energies (6 atoms, 384 k-points, bands at 318 k-points): 8 s on 16 vCPUs (AMD EPYC).", "r²SCAN single point with density of states (6 atoms, 243 k-points, 1,944-point k-mesh for the density of states): 15 s on 4 vCPUs (AMD EPYC).", "r²SCAN+SOC single point with density of states (6 atoms, 243 k-points, 1,944-point k-mesh for the density of states): 15 s on 16 vCPUs (AMD EPYC).", "Together these used 30 vCPU-minutes."]}}